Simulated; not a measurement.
{"material": "amorphous As₃₉Ge₃₀Te₃₁", "nominal_atomic_percent": {"As": 39.0, "Ge": 30.0, "Te": 31.0}, "how_its_cells_were_made": "A learned potential (a NEP) cooled 6 melts of about 100 atoms (starting temperature 1200 K) at 0.7 K/ps, under 0.3 GPa, and another, PET-MAD, annealed them. VASP, in r²SCAN+rVV10 without spin, then relaxed each glass's atoms and volume at 0 K. The melts were cooled under a load, which was chosen to bring six trial glasses near their measured densities. So fast a quench leaves more disorder than a real glass has, and the composition may really crystallise or unmix.", "cell": "Number 6 of 6. One cell's values scatter about the glass's.", "atoms_in_the_cell": {"As": 40, "Ge": 31, "Te": 32}, "structure": {"method": "A learned potential's quench, last relaxed in r²SCAN+rVV10 by our DFT code.", "cubic_cell_side_angstrom": 14.357, "positions_angstrom": {"As": [[8.38, 0.72, 7.14], [2.56, 11.43, 9.29], [14.2, 13.8, 8.39], [3.84, 3.87, 10.44], [2.48, 9.07, 9.88], [13.99, 0.59, 13.0], [7.71, 4.18, 8.85], [4.53, 13.63, 8.03], [7.18, 7.52, 6.76], [13.15, 5.3, 13.21], [14.21, 7.15, 0.13], [1.13, 1.38, 9.52], [12.53, 3.23, 0.13], [10.03, 4.55, 5.71], [7.1, 9.52, 12.35], [12.89, 7.32, 10.99], [13.58, 2.98, 2.34], [4.9, 8.93, 9.0], [0.24, 12.0, 10.02], [4.55, 11.62, 11.63], [2.67, 0.69, 11.27], [12.79, 9.04, 9.19], [0.53, 5.63, 8.8], [12.13, 5.9, 2.98], [13.62, 9.67, 5.4], [2.6, 11.6, 13.12], [13.52, 8.88, 12.79], [4.61, 1.55, 7.15], [2.17, 5.69, 10.7], [9.63, 3.48, 2.71], [12.46, 8.01, 1.73], [4.88, 6.89, 7.63], [10.86, 4.85, 1.04], [9.94, 6.44, 4.1], [13.92, 2.37, 11.15], [2.34, 11.21, 6.81], [1.44, 8.97, 6.31], [4.12, 8.82, 4.78], [0.43, 0.82, 2.21], [11.52, 1.22, 5.46]], "Ge": [[4.43, 0.64, 2.69], [11.05, 14.22, 1.79], [2.92, 2.86, 8.41], [9.13, 8.38, 13.25], [11.49, 1.89, 3.11], [5.59, 5.26, 9.37], [6.97, 13.11, 7.79], [8.23, 11.55, 13.21], [11.18, 7.64, 7.91], [11.76, 13.61, 9.14], [6.32, 7.83, 4.45], [1.21, 0.68, 4.69], [7.77, 5.02, 13.05], [4.61, 10.19, 6.8], [11.73, 13.11, 5.17], [5.85, 10.32, 1.49], [7.78, 5.13, 6.59], [0.01, 8.6, 3.25], [5.82, 8.38, 14.23], [4.08, 10.76, 3.25], [3.26, 7.86, 2.01], [1.64, 1.28, 0.05], [1.17, 13.26, 11.93], [10.41, 7.06, 11.53], [8.82, 13.3, 11.45], [4.61, 13.83, 10.48], [1.62, 9.38, 12.3], [0.63, 8.13, 8.46], [8.22, 2.06, 1.28], [0.79, 4.27, 12.2], [6.69, 2.01, 8.43]], "Te": [[6.81, 11.32, 5.9], [3.95, 14.28, 0.19], [11.79, 5.14, 7.54], [2.02, 4.72, 6.82], [1.38, 6.37, 3.27], [10.11, 1.31, 9.03], [1.73, 10.23, 1.97], [2.32, 3.77, 14.23], [9.12, 7.99, 9.46], [9.89, 12.52, 3.4], [5.76, 4.02, 5.38], [5.79, 5.62, 3.13], [2.91, 2.58, 3.63], [6.37, 3.12, 14.19], [10.86, 11.93, 7.33], [11.42, 12.33, 11.37], [10.36, 8.54, 5.58], [10.32, 10.36, 0.05], [3.16, 7.65, 13.57], [13.79, 2.39, 6.0], [14.18, 12.18, 4.85], [6.96, 12.59, 0.88], [7.65, 11.59, 9.71], [7.84, 9.31, 2.94], [3.67, 13.13, 4.37], [9.71, 0.59, 14.04], [9.99, 4.45, 11.81], [6.96, 0.95, 3.29], [13.34, 13.14, 1.22], [6.06, 6.44, 11.66], [6.43, 1.32, 10.93], [8.24, 6.69, 0.7]]}}, "density": {"method": "The volume that VASP's r²SCAN+rVV10 gave after the learned potential's quench.", "known_error": "It was about 4% under the measured density in 32 chalcogenide glasses and films.", "g_per_cm3": 5.24}, "thermal_conductivity": {"method": "Calculated by the harmonic theory of Allen and Feldman, in r²SCAN+rVV10 without spin, by our plane-wave PAW DFT code. That relaxed the cell's atoms again at its volume, to 0.003 eV/Å, and found its force constants by perturbation theory, at 300 eV and Γ. They were interpolated to 4×4×4 wavevectors. The long-ranged forces of the Born charges are left out in this cell, where the filled and empty levels at that k-point, which may be a defect's, lie within 0.5 eV, and the levels there are smeared by 0.05 eV. A mode's diffusivity sums its couplings to the others by the heat flux, and we gave that sum's delta function a Gaussian's standard deviation of 0.4 meV, which is four spacings of the lower half of the modes. The modes have Bose–Einstein statistics, and the structure is frozen at every temperature. Anharmonicity, the long free paths of sound waves, any electrons' heat and a film's interfaces are left out.", "known_error": "It usually reads low, and it failed its check on changes. For about 35 chalcogenide glasses and films at room temperature, it gave a median of about 0.75 of the measured value, and 0.6 to 1.15 for eight in ten. Most bulk selenides read about 0.7, as did Ge₂Sb₂Te₅, the best-measured film, while one laboratory's films and two Te-rich glasses mostly read high. It followed the changes among bulk Ge–Ga–Se glasses, but among like tellurides it did worse than assuming none. Other temperatures are unchecked, and many such glasses soften or crystallise below 600 K.", "at_300_k_w_per_m_k": 0.171, "along_x_y_and_z_at_300_k_w_per_m_k": [0.175, 0.162, 0.175], "by_temperature_w_per_m_k": {"100 K": 0.154, "150 K": 0.164, "200 K": 0.168, "250 K": 0.17, "300 K": 0.171, "400 K": 0.172, "500 K": 0.172, "600 K": 0.173}}, "run_times": ["r²SCAN+rVV10 relaxation, perturbation theory and Allen–Feldman sums in our DFT code (103 atoms): 1,097 s on 16 vCPUs (AMD EPYC)."]}